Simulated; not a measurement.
{"formula": "TlHPO3", "space_group": "P2_1/c", "property": "effective masses", "method": {"name": "r²SCAN without spin–orbit coupling or phonons, as the bare bands' conductivity masses, averaged over each edge's carriers at 300 K", "program": "The DFT code and BoltzTraP2 26.3.1", "known_error": "Without spin–orbit coupling, masses in compounds of Tl, Pb, Bi, Po or At can be far off, and in our tests on two lead chalcogenides were about four times the measured ones or more."}, "notes": ["A carrier's mass is the harmonic mean over directions.", "The distance to the next band is the least at one k-point, among the states within 0.1 eV of the edge.", "Spin–orbit coupling on its heavy atoms can change the masses markedly.", "Coordinates of k are in the reciprocal axes of the conventional cell.", "The remaining notes are on the crystal's structure and ground state.", "The gap in r²SCAN is typically 20 to 30% too narrow, by our tests.", "With spin–orbit coupling a gap in r²SCAN is usually too narrow, so it needn't be nearer the real one than the gap without."], "structure": {"cell": {"a": 5.602, "b": 8.443, "c": 7.788, "beta": 95.3}, "sites": [["Tl", "4e", 0.0299, 0.2428, 0.0932], ["H", "4e", 0.4506, 0.6466, 0.693], ["P", "4e", 0.4789, 0.5508, 0.127], ["O", "4e", 0.2184, 0.5407, 0.1604], ["O", "4e", 0.3578, 0.5553, 0.741], ["O", "4e", 0.4075, 0.2146, 0.3706]], "relaxed_in": "r²SCAN", "starting_structure": "a calculated one from the Materials Project"}, "values": {"electron_mass_mₑ": 0.82, "electron_masses_by_direction_mₑ": {"normal to the ab plane": 0.38, "along a": 1.4, "along b": 3.4}, "electron_density_of_states_mass_mₑ": 1.8, "effective_density_of_conduction_states_at_300_K_per_cm3": 6.3e+19, "conduction_bottom_at": "Γ", "distance_to_the_next_conduction_band_eV": 0.19, "hole_mass_mₑ": 1.9, "hole_masses_by_direction_mₑ": {"at 13° from the normal to the bc plane": 1.3, "at 13° from c": 1.7, "along b": 4.3}, "hole_density_of_states_mass_mₑ": 3.0, "effective_density_of_valence_states_at_300_K_per_cm3": 1.3e+20, "valence_top_at": "near k = (0, 0.25, 0)", "distance_to_the_next_valence_band_eV": 0.0}, "ground_state": {"method": "r²SCAN", "program": "dft", "energy_above_hull_meV_per_atom": 39, "magnetic_order": "none"}, "run_times": {"this_property": ["r²SCAN single point with band energies, 6 runs (24 atoms, 24 k-points): from 11 s (bands at 52 k-points) to 29 s (bands at 280 k-points) on 16 vCPUs (AMD EPYC), summing to 2.0 min.", "r²SCAN single point with band energies (24 atoms, 24 k-points, bands at 1 k-point): 13 s on 4 vCPUs (AMD EPYC).", "BoltzTraP2, band interpolation and Boltzmann transport (24 atoms, 4 bands, 815 irreducible k-points): 22 s on 4 vCPUs (AMD EPYC).", "Together these used 34 vCPU-minutes."]}}